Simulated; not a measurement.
{"formula": "YPd2In2", "space_group": "P2_1/m", "property": "optical response and colour of a metal", "method": {"name": "r²SCAN", "program": "dft", "known_error": "In our tests on 21 metals, its reflectance near 633 nm missed the measured one by 4 percentage points in the median, but by 19 to 28 in copper, TiN and AuAl₂, and in an earlier test by 38 in VN."}, "notes": ["The spectrum is that of independent particles, without local fields or spin–orbit coupling. The free electrons' damping isn't calculated, but taken as 0.1 eV. The transitions between bands are smeared by 0.1 eV, and their lifetimes, which would smooth peaks and dips, are left out.", "A reflectance is a flat surface's at normal incidence, and the colour is that of its mirror reflection in daylight. They and ε are means over polarisations. The film is free-standing and has that mean ε, and the sunlight is AM1.5G. The sphere is far smaller than the wavelength, and a value for a range is a mean over photon energy.", "The lowest plasmon is taken as the first energy at which ε₁ rises through zero with an ε₂ under 2, or under 5 if that zero is sharp. The strongest peak of energy loss can lie far higher. Over 8 eV ε₁ often grazes zero, so the plasmon can be many eV wide, and another zero could have counted. Its energy hasn't been tested against measurement."], "structure": {"cell": {"a": 5.274, "b": 4.694, "c": 8.955, "beta": 106.18}, "sites": [["Y", "2e", 0.2072, 0.25, 0.2622], ["Pd", "2e", 0.0992, 0.25, 0.9032], ["Pd", "2e", 0.6777, 0.25, 0.5374], ["In", "2e", 0.2195, 0.25, 0.6255], ["In", "2e", 0.6362, 0.25, 0.9647]], "relaxed_in": "r²SCAN", "starting_structure": "a calculated one from the Alexandria database"}, "values": {"unscreened_plasma_energy_of_free_electrons_eV": 3.56, "least_unscreened_plasma_energy_over_polarisations_eV": 2.41, "polarisation_of_plasmon_and_onset": "in the direction in which the crystal conducts best", "lowest_plasmon_eV": 11.44, "interband_onset_eV": null, "reflectance_percent": {"450 nm": 48, "550 nm": 49, "633 nm": 52, "650 nm": 54}, "permittivity_at_633_nm": {"ε1": -1.1, "ε2": 17}, "interband_ε2": {"0.5 eV": 42, "0.75 eV": 32, "1 eV": 26, "1.25 eV": 25, "1.5 eV": 24, "2 eV": 17, "3 eV": 13, "5 eV": 6.8}, "plasmonic_quality_−ε1/ε2_at_633_nm": 0.06, "colour_CIELAB": {"L*": 76, "a*": 2, "b*": 2, "C*": 3}, "sunlight_absorbed_by_an_opaque_piece_percent": 45, "daylight_through_a_10_nm_film_percent": 29, "width_of_hyperbolic_range_eV": 0.0, "absorption_of_a_small_sphere_in_water_um2_per_um3": {"400 to 700 nm": 17, "700 to 1350 nm": 5.5}, "mean_interband_ε2_from_800_to_2500_nm": 28}, "ground_state": {"method": "r²SCAN", "program": "dft", "energy_above_hull_meV_per_atom": 34, "magnetic_order": "none"}, "notes_on_the_results": {"notes": ["The free electrons' plasma energy is 3.56 eV (4.2 at 4° from a, 3.8 along b and 2.4 nearly perpendicular to the ab plane). The plasmon is given for light polarised in the direction in which the crystal conducts best. With the transitions between bands, the lowest plasmon lies at 11.44 eV, where that polarisation's ε₁ rises through zero and ε₂, with the free electrons' part, is 1.0.", "For light polarised in the direction in which the crystal conducts best, the ε₂ of the transitions between bands is already over 1 at 0.3 eV, the lowest energy that is looked at, so no onset is given. A clear window, in which it stays under 1 just above the plasmon, is looked for only where the plasmon lies under 5 eV.", "At 633 nm, by axis, ε is −2.7 + 15i at 31° from a, −0.81 + 18i at 48° from c and 0.17 + 18i along b.", "The absorption of a small sphere of it in water has no strong, clear peak between 0.5 and 5 eV, but rises to 75 μm² per μm³ by 5 eV. The sphere's plasmon needs ε₁ near −3.5 and a small ε₂.", "From 2.11 eV to 3.98 eV, ε₁ is negative for one polarisation and positive for another, and that is the widest of several such stretches. But to count as hyperbolic it has to be larger in size than ε₂ in both, and no such range is 0.05 eV wide. Within that stretch it comes nearest at 2.84 eV, where ε is −5.0 + 15i nearly perpendicular to the bc plane and 2.4 + 12i along b."]}, "run_times": {"this_property": ["r²SCAN single point with independent-particle optics (10 atoms, 280 k-points, 140-point k-mesh for the optics, 165 bands, k·p interpolation between the k-points): 2.6 min on 4 vCPUs (AMD EPYC)."]}}